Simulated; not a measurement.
{"property": "how strain changes a hop's barrier", "host": "bixbyite Sc2O3", "formula": "Sc2O3", "defect": "an interstitial Pd", "symbol": "Pd_i", "method": "Plane-wave PAW DFT, in a supercell of 160 sites with one k-point away from Γ, Gaussian smearing of 0.01 eV and no symmetry, at 0 K and without vibrations, dispersion or spin–orbit coupling. The starts are the lowest form and the highest saddle of the lowest path for long-range travel that a search with elastic bands had found in r²SCAN, without strain and with an older build. r²SCAN relaxed the atoms to 0.005 eV/Å without strain, and to 0.01 at each strain of the series. The saddle, to twice those forces, came from a minimum-mode search that tested its curvature and order once but not its ends, and was mostly followed by relaxations across that mode and our own Newton steps along it. HSE06 and PBEsol each moved the atoms again, without strain. Each method has its own lattice and elastic constants, and its cutoff's middle is 570 eV in r²SCAN, 510 eV in HSE06 and 510 eV in PBEsol. Each relaxed cell was searched for lower electronic states, with an open shell's net spin held. A strained one starts from the unstrained structure and magnetic order, so another form may come lower under strain. Dipoles come from the stress less the perfect supercell's, averaged over the defect's own symmetry. Charged formation energies have Kumagai and Oba's correction, with r²SCAN's static permittivity and its slope in the strain. Their dipoles take the band edge's own slope, in place of the program's estimated offset. A barrier is a plain difference of energies.", "known_error": "This kind missed its check against measurements. The main methods missed five measured migration volumes, all small, by 93% of their mean size on average. Only one was in a host with a gap, germanium, where r²SCAN has the right sign but over twice the size. No saddle's anisotropy was checked. A migration volume can depend on the supercell's size, mostly in oxides and Ge. In r²SCAN a larger supercell changed 13 of 77 migration volumes by over 10% and 0.5 Å³, with a median of 19% among those. Ten of them were among the 32 in oxides, and two among the five in Ge.", "definitions": "Strain and stress are positive in tension. The conventional cell's a lies along x and its b in the plane of x and y, and tensors are listed as xx, yy, zz, yz, xz and xy. The elastic dipole is minus the formation energy's slope in the strain, with the atoms' chemical potentials fixed. The relaxation volume is that energy's slope in the pressure, where 1 Å³ is 6.24 meV/GPa. It's the crystal's change of volume at a fixed number of sites. An atom's listed neighbours are only its nearest, and may leave out bonds that are over about a tenth longer. A charged defect's values depend on where its electrons go, and have the Fermi level tied to the valence band's top unless they name the conduction band. Where a strain splits either edge, dipoles and slopes take its mean. The barrier is the saddle's energy over the lowest form's, which needn't lie beside it, and leaves out the defect's formation. The migration dipole is the saddle's less the mean over the lowest form's orientations, and a positive migration volume means that pressure raises the barrier. Under biaxial strain the crystal is a film on the named plane with a free face, and under uniaxial stress a bar along the named direction with free sides, both by linear elasticity. Slopes are for the printed orientation under each equivalent plane or direction. The series takes at each sign the one that lowers the energy most, as if the defect could turn, and does so for the form and the saddle separately, so it gives the easiest copy of this hop, which needn't be enough for long-range travel. The barrier's slopes hold only while a strain splits the lowest form's orientations by less than kT.", "notes": ["By the search, a change of spin on the way could lower the barrier.", "Another form lay within 0.15 eV of the lowest, and could fall below it under strain.", "This charge needn't be the stable one at a given Fermi level.", "All the methods share a supercell and k-point that needn't have the host's symmetry. Where an unpaired electron has nearly equal orbitals to choose from, that can pick one or turn the dipole.", "At a biaxial strain of +2% in r²SCAN, the saddle may have changed its form, as an atom moved 0.29 Å and its energy is 123 meV lower than the stresses account for.", "At some strains the program doubted the state or energy of the saddle (changed_orbitals)."], "host_crystal": {"space_group": "Ia-3", "a_b_c_Å": {"r²SCAN": [9.834, 9.834, 9.834], "HSE06": [9.825, 9.825, 9.825], "PBEsol": [9.788, 9.788, 9.788]}, "volume_per_atom_Å3": {"r²SCAN": 11.89, "HSE06": 11.85, "PBEsol": 11.72}, "bulk_modulus_GPa": {"r²SCAN": 182, "HSE06": 182, "PBEsol": 179}, "elastic_constants_in_r²SCAN_GPa": {"C11": 288, "C12": 129, "C44": 93}, "band_gap_eV": {"r²SCAN": 4.44, "HSE06": 5.71, "PBEsol": 3.86}, "gap_under_pressure_meV_per_GPa": {"r²SCAN": 8.3, "HSE06": 8.1, "PBEsol": 6.1}}, "lowest_form": {"charge": 2, "net_spin_μB": 2, "structure_in_r²SCAN": {"point_group_within_0.04_Å": "3", "in_words": "One Pd lies between the sites, with 6 O at 2.18 to 2.23 Å and 4 Sc at 2.55 to 2.57 Å. The host's other largest moves are Sc by 0.37 Å. The largest moments, in μB, are 1.13 on Pd, 0.13 on O, 0.13 on O and 0.13 on O.", "nearest_atoms_Å": ["Pd 0.00 0.00 0.00", "O 0.12 -2.18 -0.04", "O -2.18 0.04 -0.11", "O 0.04 0.11 2.18", "O 2.21 -0.33 -0.04", "O -0.33 0.04 -2.21", "O 0.04 2.21 0.33", "Sc -1.47 -1.47 1.47", "Sc 1.32 -1.39 -1.71", "Sc -1.39 1.71 -1.32", "Sc 1.71 1.32 1.39"]}, "Bader_charges_and_volumes_in_r²SCAN": "Pd +0.83 e and 12.8 Å³; the perfect host's O -1.40 e and 14.1 Å³; the perfect host's Sc +2.10 e and 8.6 Å³", "elastic_dipole_eV": {"r²SCAN": [13.0, 13.0, 13.0, 0.2, 0.2, -0.2], "HSE06": [12.7, 12.7, 12.7, 0.1, 0.1, -0.1], "PBEsol": [12.7, 12.7, 12.7, 0.3, 0.3, -0.3]}, "relaxation_volume_Å3": {"r²SCAN": 11.4, "HSE06": 11.2, "PBEsol": 11.3}, "relaxation_volume_with_the_Fermi_level_at_the_conduction_band_Å3": {"r²SCAN": 14.1, "HSE06": 13.8, "PBEsol": 13.3}}, "saddle": {"charge": 2, "net_spin_μB": 2, "structure_in_r²SCAN": {"point_group_within_0.04_Å": "1", "in_words": "One Pd lies between the sites, with 2 O at 1.95 to 1.97 Å, 1 O at 2.14 Å, 1 O at 2.31 Å and 3 Sc at 2.50 to 2.66 Å. The host's other largest moves are Sc by 0.68 Å and O by 0.47 Å. The largest moments, in μB, are 0.94 on Pd, 0.33 on O, 0.20 on O and 0.14 on O.", "nearest_atoms_Å": ["Pd 0.00 0.00 0.00", "O 0.13 -1.48 1.26", "O 0.53 1.38 -1.31", "O -1.71 0.71 1.07", "O 0.91 -1.44 -1.56", "Sc 2.41 -0.41 -0.50", "Sc -0.73 -0.24 -2.53", "Sc -1.09 2.40 -0.29"]}, "Bader_charges_and_volumes_in_r²SCAN": "Pd +0.66 e and 14.3 Å³", "elastic_dipole_eV": {"r²SCAN": [15.3, 20.4, 22.3, -3.4, -1.5, -1.3], "HSE06": [14.2, 19.7, 22.3, -3.9, -1.8, -2.2], "PBEsol": [15.0, 19.6, 21.5, -3.1, -1.3, -1.1]}, "relaxation_volume_Å3": {"r²SCAN": 17.0, "HSE06": 16.4, "PBEsol": 16.7}, "relaxation_volume_with_the_Fermi_level_at_the_conduction_band_Å3": {"r²SCAN": 19.6, "HSE06": 19.1, "PBEsol": 18.7}}, "hop": {"largest_moves_between_its_ends": "Pd by (1.2, 1.3, 1.3) Å", "barrier_eV": {"r²SCAN": 2.0, "HSE06": 2.09, "PBEsol": 1.76}, "migration_dipole_eV": {"r²SCAN": [2.3, 7.4, 9.3, -3.4, -1.5, -1.3], "HSE06": [1.4, 7.0, 9.6, -3.9, -1.8, -2.2], "PBEsol": [2.3, 6.9, 8.8, -3.1, -1.3, -1.1]}, "migration_volume_Å3": {"r²SCAN": 5.5, "HSE06": 5.3, "PBEsol": 5.4}, "slopes_of_the_barrier": {"meV_per_%_of_biaxial_strain": {"(0 0 1)": {"r²SCAN": -13, "HSE06": 0, "PBEsol": -11}, "(0 1 0)": {"r²SCAN": -49, "HSE06": -48, "PBEsol": -47}, "(1 0 0)": {"r²SCAN": -146, "HSE06": -153, "PBEsol": -136}}, "meV_per_%_of_strain_under_uniaxial_stress": {"[1 1 0]": {"r²SCAN": 12, "HSE06": 27, "PBEsol": 9}, "[1 -1 0]": {"r²SCAN": -22, "HSE06": -28, "PBEsol": -17}, "[1 0 -1]": {"r²SCAN": -37, "HSE06": -40, "PBEsol": -35}, "[1 0 1]": {"r²SCAN": 0, "HSE06": 3, "PBEsol": -1}, "[0 1 -1]": {"r²SCAN": -98, "HSE06": -107, "PBEsol": -90}, "[0 1 1]": {"r²SCAN": -13, "HSE06": -10, "PBEsol": -14}}}, "classical_rates_with_an_assumed_prefactor_of_1e13_per_s": {"at_400_°C": {"log10_of_hops_per_s": {"r²SCAN": -2.0, "HSE06": -2.7, "PBEsol": -0.2}, "factor_at_1_GPa_of_pressure": {"r²SCAN": 0.55, "HSE06": 0.57, "PBEsol": 0.56}, "range_of_the_methods_in_decades": 2.5}}}, "agreement_of_the_methods": "Each of the defect's volumes and slopes has 3 methods. Of the 13 that aren't close to zero, they agree on every sign, and their range is a median 11% of the largest size.", "series_in_r²SCAN": {"hydrostatic_pressure": {"volume_change_%": [-1.5, 0.0, 1.5], "pressure_GPa": [2.83, 0.0, -2.64], "lowest_form": {"mean_distance_from_Pd_to_its_6_nearest_O_Å": [2.2, 2.21, 2.22]}, "saddle": {"mean_distance_from_Pd_to_its_3_nearest_O_Å": [2.008, 2.02, 2.032]}, "barrier_eV": [2.094, 1.998, 1.906]}, "biaxial_strain_on_(0 0 1)_unless_another_is_named": {"strain_%": [-2.0, -1.0, 0.0, 1.0, 2.0], "stress_GPa": [-6.42, -3.11, 0.0, 2.92, 5.64], "volume_change_per_unit_strain": 1.1, "lowest_form": {"mean_distance_from_Pd_to_its_6_nearest_O_Å": [2.196, 2.203, 2.21, 2.218, 2.226]}, "saddle": {"plane": ["(0 0 1)", "(0 0 1)", null, "(1 0 0)", "(1 0 0)"], "mean_distance_from_Pd_to_its_3_nearest_O_Å": [1.994, 2.005, 2.02, 2.026, 2.084]}, "barrier_eV": [1.991, 2.003, 1.998, 1.845, 1.524]}, "uniaxial_stress_along_[1 1 0]_unless_another_is_named": {"strain_%": [-1.0, 0.0, 1.0], "stress_GPa": [-2.34, 0.0, 2.25], "volume_change_per_unit_strain": 0.42, "lowest_form": {"direction": ["[1 1 0]", null, "[1 -1 0]"], "mean_distance_from_Pd_to_its_6_nearest_O_Å": [2.208, 2.21, 2.213]}, "saddle": {"direction": ["[1 1 0]", null, "[0 1 -1]"], "mean_distance_from_Pd_to_its_3_nearest_O_Å": [2.01, 2.02, 2.018]}, "barrier_eV": [1.983, 1.998, 1.9]}}, "run_times": ["r²SCAN relaxation and search for lower states of the perfect supercell, in the DFT code (160 atoms): 311 s on 8 vCPUs (AMD EPYC).", "r²SCAN relaxation and search for lower states, in the DFT code (161 atoms): 510 s on 8 vCPUs (AMD EPYC 9755).", "r²SCAN relaxations and searches for lower states under strain of the perfect supercell, in the DFT code, 6 runs (160 atoms): 413 to 1,121 s each on 8 vCPUs (AMD EPYC).", "r²SCAN relaxations and searches for lower states under strain, in the DFT code (161 atoms): 3,156 s on 8 vCPUs (AMD EPYC 9755).", "r²SCAN saddle search and search for lower states, in the DFT code (161 atoms): 3,657 s on 8 vCPUs (AMD EPYC 9755).", "r²SCAN saddle searches and searches for lower states under strain, in the DFT code (161 atoms): 16,961 s on 8 vCPUs (AMD EPYC 9755).", "HSE06 relaxation and search for lower states of the perfect supercell, in the DFT code (160 atoms): 33 s on one H200.", "HSE06 relaxation and search for lower states, in the DFT code (161 atoms): 32 s on one H100.", "HSE06 saddle search and search for lower states, in the DFT code (161 atoms): 73 s on one H100.", "PBEsol relaxation and search for lower states of the perfect supercell, in the DFT code (160 atoms): 114 s on 8 vCPUs (AMD EPYC).", "PBEsol relaxation and search for lower states, in the DFT code (161 atoms): 290 s on 8 vCPUs (AMD EPYC 9755).", "PBEsol saddle search and search for lower states, in the DFT code (161 atoms): 3,142 s on 8 vCPUs (AMD EPYC 9755)."]}